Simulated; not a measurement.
{"step": "SiH2CH3* → SiHCH3* + H*", "face": "PtSi(011)", "about": "Part of a network of reactions for the thermal atomic layer deposition of PtSi on itself. The slab was cut from the crystal at rev-vdW-DF2's lattice (a = 5.657, b = 3.626, c = 5.967 Å), and is 8.2 Å thick, with its lowest 50% of atoms held and Si outermost. In rev-vdW-DF2 it had the lowest surface energy of 37 endings of 9 low-index faces that aren't polar, each in its smallest cell, at chemical potentials midway between those of the film's equilibria with its two neighbouring solids. In rev-vdW-DF2's tests of this slab with Cl, CO and an adatom, a finer k-mesh than the energies' moved an energy of adsorption by up to 0.02 eV (1.4%), and more held layers by 0.11 eV (9.7%), where the percentages are of those energies' mean size.", "method": "Plane-wave PAW DFT in our DFT code. rev-vdW-DF2 made the structures and vibrations, from starts that learned potentials proposed, and r²SCAN+rVV10, optB88-vdW and RPBE are single points on those structures. optB88-vdW is close kin to rev-vdW-DF2, so their agreement shows little, and RPBE has no dispersion, so it binds large fragments too weakly. A star marks what is adsorbed. Each fragment is alone in its cell on a clean face, where a film that grows is crowded and rough. Energies are electronic, with no zero-point energy unless they say so. The slab is Pt48Si48, with its lowest 48 atoms held, in a cell of 1.58 nm² by 25 Å, with a dipole correction. Its k-mesh is 2×2 shifted for structures and 2×2 shifted for energies, which are extrapolated from a Gaussian smearing of 0.2 eV. Each energy had a search for lower electronic states. rev-vdW-DF2's also tested for a magnet, and the other methods have spin only where it found one. Wavenumbers are with the slab held still, so by the reduced mass the stretch of a bond to one of its atoms is too low, by up to about half where that atom is much the lighter. Reactants and products are each at their lowest found, and apart, from runs that aren't among those timed here. Atoms count as bonded within 1.22 times the sum of their covalent radii plus 0.1 Å, and hollows of different stacking aren't told apart.", "search": "The learned potential PET-MAD began 18 scans and 40 guesses with the bonds half made, and refined the lowest, which it also tried at 24 other places. Another learned potential climbed from 32 copies of the lowest tops. DFT tried 4 of the lowest paths, and a lower one may exist. Moves between sites and conformers are taken to be faster than the step. One calculator jumped between all these structures, which is the likely cause of any warning on its trajectory's energy.", "known_errors": ["Against 15 barriers of small molecules on Ru, Rh, Ir and NiAl, derived from measurements (three are those of functionals that match molecular beams, one of them RPBE), the mean absolute error was 0.41 eV (46% of the mean size) in rev-vdW-DF2, 0.50 (55%) in r²SCAN+rVV10, 0.35 (39%) in optB88-vdW and 0.16 (18%) in RPBE. On average rev-vdW-DF2 put the 7 from the gas 0.56 eV (77%) too low, the 5 splittings on the surface 0.29 eV (31%) too low and the 3 recombinations 0.28 eV (22%) too high. In rev-vdW-DF2, 29 differences between them of over 0.2 eV (0.87 on average) were 58% off, and 86% had the right sign. So rev-vdW-DF2 missed our pass mark (0.2 eV and 25%, with differences under 50% off and 85% right in sign). RPBE met it. Trends between faces are barely tested. No measured case had a halogen, a precursor or a large ligand, or was on Mo or a silicide.", "A random 162 steps were searched again on PET-MAD alone, about three times as hard and from another seed. In rev-vdW-DF2 its top was over 0.1 eV lower (about 14% of a typical barrier) in 24, and that much higher in 11. Only 10 of the lower ones were converged saddles that lead to the products, and those were at most 0.5 eV lower.", "As a test of the program alone, VASP made r²SCAN+rVV10 single points on the same structures for 1099 steps of smaller fragments without spin. Its barriers differed from our DFT code's by a mean 0.004 eV (0.6% of their mean size), and by at most 0.03."], "outcome": "The top is a saddle that was converged on DFT's forces, with a negative curvature along its mode. DFT relaxations from its two sides gave the structures before and after it. Those could stop at 0.05 eV/Å, so either may be a shelf and no true minimum.", "top_above_the_reactants_eV": {"rev-vdW-DF2": 0.65, "r²SCAN+rVV10": 0.69, "optB88-vdW": 0.72, "RPBE": 0.89, "range": "0.24 eV, 33% of their mean size (0.07 eV without RPBE)"}, "reaction_energy_eV": {"rev-vdW-DF2": -0.24, "r²SCAN+rVV10": -0.37, "optB88-vdW": -0.16, "RPBE": -0.13, "range": "0.24 eV, 107% of their mean size (0.21 eV without RPBE)", "signs": "agree"}, "rates": {"about": "By transition-state theory, at kT/h over the highest in free energy of the top and the two sides, with no tunnelling, diffusion or count of equivalent paths. Where two fragments meet, a constant is per site, and is to be multiplied by both coverages. The adsorbate's atoms vibrate harmonically on a rigid slab, with imaginary modes and those under 50 cm⁻¹ raised to that, which understates the entropy of what is loosely bound.", "°C": [200, 300, 400], "forward": {"rev-vdW-DF2_zero_point_change_to_the_top_eV": -0.05, "rev-vdW-DF2_prefactor_over_the_top_at_300_°C_per_s": "9.5e+11", "log10_rate_constant_per_s": {"rev-vdW-DF2": [5.6, 6.7, 7.5], "r²SCAN+rVV10": [5.1, 6.3, 7.2], "optB88-vdW": [4.8, 6.1, 7.0], "RPBE": [3.0, 4.6, 5.7], "range": [2.6, 2.1, 1.8], "range_without_RPBE": [0.8, 0.6, 0.5]}}, "backward": {"rev-vdW-DF2_zero_point_change_to_the_top_eV": -0.03, "rev-vdW-DF2_prefactor_over_the_top_at_300_°C_per_s": "3.9e+12", "log10_rate_constant_per_s": {"rev-vdW-DF2": [3.4, 5.0, 6.2], "r²SCAN+rVV10": [1.6, 3.5, 4.9], "optB88-vdW": [3.6, 5.2, 6.3], "RPBE": [2.1, 3.9, 5.2], "range": [2.0, 1.7, 1.4], "range_without_RPBE": [2.0, 1.7, 1.4]}}}, "in_rev-vdW-DF2": {"apart": {"SiH2CH3*": "Si to 1 Si", "SiHCH3*": "Si to 1 Pt and 1 Si", "H*": "H to 1 Si"}, "along_the_path": {"before": {"eV_against_the_top_on_the_structures_mesh": -0.14, "parting_Si5–H7_Å": 1.76, "bonded": "Si to 1 Pt and 1 Si; H to 1 Si"}, "top": {"eV_against_the_top_on_the_structures_mesh": 0.0, "parting_Si5–H7_Å": 2.32, "bonded": "Si to 1 Pt and 1 Si; H to 1 Si"}, "after": {"eV_against_the_top_on_the_structures_mesh": -0.86, "parting_Si5–H7_Å": 3.76, "bonded": "Si to 2 Pt and 1 Si; H to 1 Si"}}, "at_the_top": {"bonds_to_the_slab_Å": {"Si5–Pt(s)": [2.33], "Si5–Si(s)": [2.9], "H7–Si(s)": [1.54]}, "own_bonds_Å": {"C1–H2": 1.1, "C1–H3": 1.1, "C1–H4": 1.1, "C1–Si5": 1.87, "Si5–H6": 1.5}, "bader_charge_e": -0.0, "bader_charges_e": {"C1": -0.76, "H2": 0.03, "H3": 0.04, "H4": 0.04, "Si5": 1.91, "H6": -0.64, "H7": -0.63}, "work_function_eV": {"clean": 5.07, "with_it": 4.7}, "d_band_centre_of_the_bonded_atoms_when_clean_eV": -3.52, "largest_move_of_a_slab_atom_Å": 0.18, "wavenumbers_cm-1": "158i 62 116 161 201 299 401 541 589 672 698 719 884 1222 1380 1382 1861 2085 2926 3000 3027", "structure_Å": "C1 0.00 0.00 2.30; H2 0.52 0.00 3.27; H3 0.32 0.86 1.70; H4 -1.08 0.11 2.49; Si5 0.30 -1.63 1.43; H6 0.39 -2.67 2.52; H7 2.51 -0.94 1.51; Pt(s) 0.70 -2.23 -0.79; Si(s) 2.75 -1.03 0.00"}}, "run_times": ["a search for a fragment's poses with the learned potential PET-MAD (103 atoms): 236 s on 16 vCPUs (Intel Xeon).", "a search for a step's saddles with the learned potential PET-MAD (103 atoms): 1,380 s on 16 vCPUs (AMD EPYC).", "rev-vdW-DF2 search for a saddle and its ends in our DFT code, with the learned potential PET-MAD choosing the steps, 2 runs (103 atoms): 616 to 2,737 s each on 16 vCPUs (AMD EPYC, Intel Xeon).", "rev-vdW-DF2 relaxation of a slab in our DFT code (96 atoms): 43 s on 16 vCPUs (AMD EPYC).", "rev-vdW-DF2 single point on a slab in our DFT code, with a search for lower electronic states, 3 runs (96 to 103 atoms): 25 to 393 s each on 16 vCPUs (AMD EPYC).", "r²SCAN+rVV10 single point on a slab in our DFT code, with a search for lower electronic states, 2 runs (96 to 103 atoms): 137 to 168 s each on 16 vCPUs (AMD EPYC).", "optB88-vdW single point on a slab in our DFT code, with a search for lower electronic states, 2 runs (96 to 103 atoms): 42 to 55 s each on 16 vCPUs (AMD EPYC).", "RPBE single point on a slab in our DFT code, with a search for lower electronic states, 2 runs (96 to 103 atoms): 25 to 33 s each on 16 vCPUs (AMD EPYC).", "searches for saddles and their ends with a learned potential, and not DFT (103 atoms): 27 s on one shared H100.", "rev-vdW-DF2 force constants of an adsorbate by finite differences in our DFT code, 2 runs (103 atoms): 292 to 512 s each on 16 vCPUs (AMD EPYC)."]}